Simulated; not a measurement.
{"material": "Mo on 3C-SiC(110)", "family": "contacts to silicon carbide", "design": {"semiconductor": "3C-SiC", "face": "(110)", "contact": "Mo"}, "name": "Mo on 3C-SiC(110)", "semiconductor": "3C-SiC", "semiconductor_face": "(110)", "contact": "Mo", "contact_structure": "bcc", "contact_space_group": "Im-3m", "spin": "none, so any magnetic order is left out", "terminating_element": null, "segregated_element": null, "method": "Periodic cells of alternating semiconductor and contact, each with two interfaces and its own orientation of the contact, which takes the strain. The learned potential PET-MAD chose each cell's endings and arrangement. Our DFT code then relaxed all but the semiconductor's middle in r²SCAN (PAW, 480 eV). A barrier joins r²SCAN's Fermi level to the bulk's HSE06 band edges through the electrostatic potential in that middle, with spin–orbit coupling in the valence edge. It and the interface energy are means of the cell's two interfaces. The interface energy is against the bulk semiconductor and the strained contact, whose strain energy is the learned potential's, at the chemical potentials given, which are in the middle of any range that is left free, and against the pure element for any added atoms. That with no reservoir has each cell at the potentials that favour it least, of those that the two crystals allow. A relaxation has settled once its forces are under 0.12 eV/Å and the next step promises under 0.03 eV, or once they are under 0.35 eV/Å and two steps have gained under 0.03 eV.", "check_against_measurements": {"summary": "This method failed its comparison with measurements on such contacts. Against 8 published barriers of cleanly laid or reacted contacts on bare 6H-SiC, it was 0.39 eV off (root mean square), and 0.18 eV too high on average. Seven more, on oxygen-covered 3C-SiC, were 0.71 eV too low. Over all 15, the difference between two contacts was 0.51 eV off, which is worse than the 0.41 eV of predicting none, and had the right sign in only 12 of 23 pairs that differ by 0.2 eV or more. Most compounds, and interface energies, are unchecked. The calculated gaps are 0.11 to 0.14 eV under the measured ones in Hara's thesis (Kyoto University). So these values are this method's, and aren't known to be a real contact's.", "properties": {}}, "notes": ["with one cell, the barrier is that of the arrangement found, and another search could give a different one", "every interface is clean and at 0 K; the search lets the outer 3 to 4 Å of each crystal mix, which for a reactive metal can take up most or all of the contact, as that may be only 11 Å thick", "the search is short and can miss the lowest arrangement, and the barriers have no image lowering or band bending", "the k-mesh is shifted to leave out the zone's centre, so states at a band's very edge aren't sampled; a negative barrier means that the Fermi level lies in the band, and its size is rough", "VASP supplied the band edges' small steps from the k-mesh to the true extrema, and the spin–orbit shift"], "electron_barrier_eV": 0.27, "hole_barrier_eV": 1.95, "hse06_band_gap_eV": 2.22, "interface_energy_J_per_m2": 2.12, "interface_energy_with_no_reservoir_J_per_m2": 2.12, "values_are": "means over the cells", "cells_without_a_result": 0, "barrier_standard_error_eV": 0.27, "barrier_standard_error_is": "from the 0.27 eV by which such a contact's cells usually scatter", "chemical_potentials_against_the_elements_eV": {"Si": -0.36, "C": -0.36, "Mo": 0.0}, "cells": [{"contact_face": "(110)", "contact_strains_percent": [-2.3, -2.3], "area_angstrom2": 26.8, "formula": "C28Mo24Si28", "electron_barrier_eV": 0.27, "hole_barrier_eV": 1.95, "interface_energy_J_per_m2": 2.12, "k_mesh": [6, 6, 1], "largest_force_eV_per_angstrom": 0.079, "relaxation_settled": true, "thickest_mixed_layer_angstrom": 0.0, "contact_atoms": 24, "contact_atoms_over_3.6_angstrom_from_the_semiconductors": 16, "structure_from_the_learned_potential": {"lattice_angstrom": [[3.079, 4.354, 0.0], [-3.079, 4.354, 0.0], [-0.002, -2.183, 35.234]], "species": ["Mo", "Mo", "Mo", "Mo", "Mo", "Mo", "Mo", "Mo", "C", "C", "Si", "Si", "Si", "Si", "C", "C", "C", "C", "Si", "Si", "Si", "C", "Si", "C", "Si", "C", "Si", "C", "Si", "C", "Si", "C", "Si", "C", "Si", "C", "Si", "C", "Si", "C", "Si", "C", "Si", "C", "Si", "C", "Si", "C", "Si", "C", "Si", "C", "Si", "Si", "C", "C", "C", "C", "Si", "Si", "Si", "Si", "C", "C", "Mo", "Mo", "Mo", "Mo", "Mo", "Mo", "Mo", "Mo", "Mo", "Mo", "Mo", "Mo", "Mo", "Mo", "Mo", "Mo"], "cartesian_positions_angstrom": [[0.002, 8.664, -14.199], [0.002, 4.31, -14.199], [1.542, 6.478, -14.2], [-1.537, 6.478, -14.2], [-1.541, 4.314, -12.036], [1.537, 4.314, -12.036], [-0.008, 6.572, -11.818], [-0.008, 2.218, -11.818], [-1.537, 5.46, -10.048], [1.541, 5.46, -10.048], [0.001, 8.677, -9.973], [0.001, 4.323, -9.973], [1.539, 2.165, -8.497], [-1.539, 2.166, -8.498], [0.001, 3.247, -8.447], [0.0, 7.6, -8.448], [1.539, 5.44, -6.946], [-1.54, 5.439, -6.944], [-0.0, 4.353, -6.914], [-0.0, -0.001, -6.914], [-1.539, 6.53, -5.39], [0.001, 7.617, -5.388], [-1.539, 2.175, -5.39], [-0.0, 3.263, -5.388], [-3.079, 4.354, -3.848], [-1.539, 5.442, -3.848], [0.0, 4.354, -3.848], [1.539, 5.442, -3.848], [-1.539, 6.531, -2.309], [0.0, 7.619, -2.309], [-1.539, 2.177, -2.309], [0.0, 3.265, -2.309], [-3.079, 4.354, -0.77], [-1.539, 5.442, -0.77], [0.0, 4.354, -0.77], [1.539, 5.442, -0.77], [-1.539, 6.531, 0.77], [0.0, 7.619, 0.77], [-1.539, 2.177, 0.77], [0.0, 3.265, 0.77], [-3.079, 4.354, 2.309], [-1.539, 5.442, 2.309], [0.0, 4.354, 2.309], [1.539, 5.442, 2.309], [-1.539, 6.531, 3.848], [0.0, 7.619, 3.848], [-1.539, 2.177, 3.848], [0.0, 3.265, 3.848], [-3.078, 4.352, 5.39], [-1.539, 5.44, 5.388], [-0.0, 4.352, 5.39], [1.539, 5.439, 5.388], [1.539, 2.175, 6.914], [-1.539, 2.176, 6.913], [0.0, 3.261, 6.944], [-0.0, 7.615, 6.944], [-1.54, 5.42, 8.445], [1.539, 5.422, 8.445], [0.001, 4.34, 8.497], [-0.001, -0.014, 8.498], [-1.538, 6.496, 9.971], [1.541, 6.497, 9.971], [-0.0, 3.281, 10.05], [-0.0, 7.634, 10.05], [-1.522, 4.388, 11.819], [1.557, 4.388, 11.819], [0.007, 2.13, 12.036], [0.007, 6.484, 12.036], [0.004, 8.648, 14.201], [0.004, 4.294, 14.201], [-1.534, 6.48, 14.203], [1.544, 6.48, 14.203], [-1.536, 4.297, 16.471], [0.003, 6.474, 16.489], [0.003, 2.12, 16.489], [1.542, 4.297, 16.471], [-3.079, 4.298, 18.766], [-1.539, 6.475, 18.747], [-1.539, 2.121, 18.747], [-0.0, 4.298, 18.766]]}, "structure_relaxed_in_r2scan": {"lattice_angstrom": [[3.079, 4.354, 0.0], [-3.079, 4.354, 0.0], [0.003, -2.191, 35.243]], "species": ["Mo", "Mo", "Mo", "Mo", "Mo", "Mo", "Mo", "Mo", "C", "C", "Si", "Si", "Si", "Si", "C", "C", "C", "C", "Si", "Si", "Si", "C", "Si", "C", "Si", "C", "Si", "C", "Si", "C", "Si", "C", "Si", "C", "Si", "C", "Si", "C", "Si", "C", "Si", "C", "Si", "C", "Si", "C", "Si", "C", "Si", "C", "Si", "C", "Si", "Si", "C", "C", "C", "C", "Si", "Si", "Si", "Si", "C", "C", "Mo", "Mo", "Mo", "Mo", "Mo", "Mo", "Mo", "Mo", "Mo", "Mo", "Mo", "Mo", "Mo", "Mo", "Mo", "Mo"], "cartesian_positions_angstrom": [[-0.001, 8.689, -14.195], [-0.001, 4.336, -14.195], [1.539, 6.514, -14.175], [-1.54, 6.514, -14.175], [-1.539, 4.36, -12.03], [1.54, 4.36, -12.03], [0.002, 6.585, -11.819], [0.002, 2.231, -11.819], [-1.54, 5.469, -10.046], [1.538, 5.469, -10.046], [-0.0, 8.681, -9.97], [-0.0, 4.328, -9.97], [1.539, 2.164, -8.498], [-1.54, 2.164, -8.498], [-0.0, 3.242, -8.445], [-0.0, 7.596, -8.444], [1.54, 5.436, -6.94], [-1.539, 5.437, -6.94], [0.0, 4.351, -6.92], [0.001, -0.003, -6.92], [-1.539, 6.528, -5.394], [0.0, 7.616, -5.384], [-1.539, 2.174, -5.394], [0.0, 3.263, -5.384], [-3.079, 4.354, -3.848], [-1.539, 5.442, -3.848], [0.0, 4.354, -3.848], [1.539, 5.442, -3.848], [-1.539, 6.531, -2.309], [0.0, 7.619, -2.309], [-1.539, 2.177, -2.309], [0.0, 3.265, -2.309], [-3.079, 4.354, -0.77], [-1.539, 5.442, -0.77], [0.0, 4.354, -0.77], [1.539, 5.442, -0.77], [-1.539, 6.531, 0.77], [0.0, 7.619, 0.77], [-1.539, 2.177, 0.77], [0.0, 3.265, 0.77], [-3.079, 4.354, 2.309], [-1.539, 5.442, 2.309], [0.0, 4.354, 2.309], [1.539, 5.442, 2.309], [-1.539, 6.531, 3.848], [0.0, 7.619, 3.848], [-1.539, 2.177, 3.848], [0.0, 3.265, 3.848], [-3.078, 4.35, 5.395], [-1.539, 5.438, 5.384], [0.001, 4.35, 5.395], [1.54, 5.439, 5.384], [1.54, 2.172, 6.92], [-1.538, 2.173, 6.92], [0.001, 3.258, 6.94], [0.001, 7.612, 6.94], [-1.538, 5.417, 8.444], [1.541, 5.416, 8.444], [0.001, 4.338, 8.498], [0.002, -0.015, 8.498], [-1.538, 6.501, 9.97], [1.541, 6.501, 9.97], [0.001, 3.289, 10.047], [0.001, 7.643, 10.047], [-1.538, 4.401, 11.818], [1.54, 4.401, 11.818], [0.002, 2.176, 12.03], [0.002, 6.53, 12.03], [0.004, 8.682, 14.174], [0.004, 4.329, 14.174], [-1.536, 6.503, 14.193], [1.543, 6.503, 14.193], [-1.536, 4.312, 16.467], [0.002, 6.488, 16.487], [0.002, 2.134, 16.487], [1.542, 4.312, 16.467], [-3.075, 4.31, 18.774], [-1.535, 6.486, 18.755], [-1.535, 2.132, 18.755], [0.004, 4.31, 18.774]]}}], "run_times": ["structure search with the learned potential PET-MAD, 3 runs (80 to 176 atoms): 357 to 884 s each on 16 vCPUs (AMD EPYC).", "r²SCAN relaxation in our DFT code (80 atoms): 61 s on 16 vCPUs (AMD EPYC).", "r²SCAN single point in our DFT code (80 atoms): 175 s on 16 vCPUs (AMD EPYC)."]}